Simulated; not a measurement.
{"formula": "CeCoSi", "space_group": "P4/nmm", "property": "Bader charges", "method": {"name": "r²SCAN, with Bader's analysis of the density", "program": "our DFT code", "known_error": "In our tests on over 100 crystals, our DFT code's and VASP's mean charges of an element differed by 0.01 e in the median, and by about 0.3 e at most, in perchlorates, where our DFT code's match a calculation with all the electrons."}, "notes": ["A Bader charge is not an oxidation state: in a salt it's usually smaller, and in an alloy it also counts how the atoms share the space.", "Our own script averages the atoms' charges, and gives any maximum of the density on a bond between two like atoms of a non-metal or metalloid to those atoms.", "Electrons between the atoms, as in an electride, count as an atom's unless the density has a maximum there.", "The remaining notes are on the crystal's structure and ground state.", "r²SCAN leaves the 4f electron of trivalent Ce at the Fermi level, which can make an insulator a metal. A partly filled 4f shell has several states in r²SCAN, and a calculation can end in one that is up to 0.1 eV per atom above the lowest.", "r²SCAN can give a metal moments that are too large, or that the real one lacks, and can choose the wrong order."], "caution": "The crystal's structure or ground state is in some doubt; see the notes after the results.", "values": {"mean_charges_e": {"Ce": 1.19, "Co": -0.56, "Si": -0.63}, "mean_basin_volumes_Å3": {"Ce": 23.2, "Co": 13.3, "Si": 19.2}}, "structure": {"origin_choice": 2, "cell": {"a": 4.039, "c": 6.827}, "sites": [["Ce", "2c", 0.25, 0.25, 0.3171], ["Co", "2a", 0.75, 0.25, 0], ["Si", "2c", 0.25, 0.25, 0.831]], "relaxed_in": "r²SCAN", "starting_structure": "a calculated one from the Materials Project"}, "ground_state": {"method": "r²SCAN", "program": "our DFT code", "energy_above_hull_meV_per_atom": 0, "magnetic_order": "ferrimagnetic"}, "notes_on_the_results": {"notes": ["The remaining notes are on the crystal's structure and ground state.", "Learned potentials relaxed some other structures of this formula and put them higher, and DFT didn't calculate them, so one may still be lower."]}, "run_times": {"this_property": ["Our DFT code, r²SCAN single point with Bader charges (6 atoms, 720 k-points, spin-polarised): 58 s on 4 vCPUs (AMD EPYC)."]}}